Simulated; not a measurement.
{"formula": "Zn3Mn9O16", "space_group": "P-4m2", "property": "electronic permittivity and Born charges", "method": {"name": "HSE06 perturbation theory, with the ions held, on the structure from r²SCAN+U (U = 1.7 eV on Mn), in its magnetic order and averaged over that order's domains", "program": "dft", "known_error": "In our tests of HSE06 on 15 magnetic insulators, beside four in which it gave no value or didn't finish, the electronic permittivity was typically 6% from the measured one, and no crystal's mean error was much over 10%, except in two compounds of Eu, whose values were 20 and 51% too high."}, "notes": ["The indices and the reflectance, at normal incidence, hold well below the gap and above the vibrations, and the polarisability is by Clausius and Mossotti's relation. A single permittivity is a mean over directions, and the single index and the reflectance follow from the mean electronic permittivity. The principal indices are listed lowest first, and the birefringence is their spread.", "Tensors have x along a and y in the plane of a and b, and a Born tensor is that of the atom at its site's listed position, with a row for each direction of the field. An element's sites are numbered in the structure's order.", "The structure's stability wasn't tested in HSE06.", "The remaining notes are on the crystal's structure and ground state.", "In our tests on oxides, the gap in r²SCAN with a U missed measured ones by 0.5 eV on average, and was about as often too wide as too narrow.", "r²SCAN+U can choose the wrong magnetic order, or give one to a crystal that really has none."], "caution": "Some of these results are doubtful; see the notes after them.", "structure": {"cell": {"a": 5.735, "c": 9.323}, "sites": [["Zn", "1a", 0, 0, 0], ["Zn", "2g", 0, 0.5, 0.2489], ["Mn", "1c", 0.5, 0.5, 0.5], ["Mn", "4j", 0.2489, 0, 0.3721], ["Mn", "4k", 0.2496, 0.5, 0.8763], ["O", "4j", 0.2271, 0, 0.6207], ["O", "4j", 0.2738, 0, 0.1278], ["O", "4k", 0.2222, 0.5, 0.635], ["O", "4k", 0.2742, 0.5, 0.1204]], "relaxed_in": "r²SCAN+U (U = 1.7 eV on Mn)", "starting_structure": "a calculated one from the Materials Project"}, "values": {"electronic_permittivity": 4.58, "refractive_index": 2.14, "principal_refractive_indices": [1.964, 2.225, 2.225], "birefringence": 0.261, "reflectance_below_the_gap": 0.132, "electronic_polarisability_Å3_per_formula_unit": 39.9, "electronic_permittivity_tensor": [[4.95, 0, 0], [0, 4.95, 0], [0, 0, 3.86]], "born_charges_e": [{"site": "Zn1", "mean": 2.39, "tensor": [[2.48, 0, 0], [0, 2.48, 0], [0, 0, 2.2]]}, {"site": "Zn2", "mean": 2.39, "tensor": [[2.49, 0, 0], [0, 2.46, 0], [0, 0, 2.22]]}, {"site": "Mn1", "mean": 2.34, "tensor": [[2.38, 0, 0], [0, 2.38, 0], [0, 0, 2.25]]}, {"site": "Mn2", "mean": 3.05, "tensor": [[4.46, 0, -0.61], [0, 2.27, 0], [-0.33, 0, 2.43]]}, {"site": "Mn3", "mean": 3.05, "tensor": [[4.4, 0, 0.57], [0, 2.27, 0], [0.3, 0, 2.48]]}, {"site": "O1", "mean": -2.15, "tensor": [[-2.11, 0, -0.16], [0, -2.56, 0], [-0.16, 0, -1.77]]}, {"site": "O2", "mean": -2.12, "tensor": [[-2.1, 0, -0.18], [0, -2.48, 0], [-0.17, 0, -1.78]]}, {"site": "O3", "mean": -2.09, "tensor": [[-2.03, 0, 0.18], [0, -2.45, 0], [0.14, 0, -1.78]]}, {"site": "O4", "mean": -2.12, "tensor": [[-2.09, 0, 0.18], [0, -2.49, 0], [0.17, 0, -1.8]]}]}, "ground_state": {"method": "r²SCAN+U", "program": "dft", "energy_above_hull_meV_per_atom": 0, "magnetic_order": "ferrimagnetic", "kind_of_order_is_decided_in_this_method": false}, "notes_on_the_results": {"notes": ["Where the gap without exact exchange is narrow or closed, as it is here, HSE06's electronic permittivity can be far off.", "The remaining notes are on the crystal's structure and ground state.", "The magnetic order is undecided, since most of the net moment is that of Mn spins, alone or in chains or layers, on which the other spins' couplings largely cancel, and no order was obtained that differs only in that these alternate.", "In its magnetic order, a distortion strains the crystal by up to 0.4% and shifts atoms by up to 0.01 Å, which is averaged out in the structure that is given."]}, "run_times": {"this_property": ["HSE06 single point (28 atoms, 30 k-points, spin-polarised): 13 min on 16 vCPUs (Intel Xeon).", "HSE06 DFPT permittivity and Born charges with their ground state (28 atoms, 30 k-points, further k-points of its own for the field's response, spin-polarised): 21 min on 32 vCPUs (Intel Xeon).", "Together these used 15 vCPU-hours."]}}